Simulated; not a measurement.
{"formula": "DyP5", "space_group": "P2_1/m", "property": "surface energy and band edges", "of": {"face": "(1 0 -2)", "termination": "half a plane of P, with DyP2 at 0.55 Å beneath it as cut"}, "method": {"name": "r²SCAN on a slab, with HSE06 for the band edges that are marked so", "program": "our DFT code", "known_error": "In our tests on ten faces, ionisation energies were on average 0.4 eV off in HSE06 and 0.8 in r²SCAN, and up to 1.1 and 1.7 too low (MgO), and seven faces' affinities 0.3 and 0.4 eV off on average, and up to 0.9 and 1.2; the surface energy is untested."}, "notes": ["The band edges are the crystal's own, and leave out the face's states in the gap.", "The cut leaves half of one plane on each side, and a face that ends in a whole plane can have very different values.", "The cut breaks 16.7 Dy–P (2.93 to 3.03 Å) and 4.2 P–P (2.19 to 2.21 Å) bonds per nm², for the two new faces together.", "The band edges leave out the 4f levels of Dy, which may really lie in the gap and set the ionisation energy or the affinity.", "The slab is bare and stoichiometric. A learned potential (PET-OMat) chose its cut and starting positions, from which r²SCAN relaxed it, with its middle held. A reconstruction may have been missed.", "The remaining notes are on the crystal's structure and ground state.", "Dy is calculated as trivalent, with its 4f electrons held in the core, so their moment and levels are left out. Its PAW file is pslibrary's, regenerated with an added f projector that was set by agreement with VASP."], "caution": "Some of these results are doubtful; see the notes after them.", "structure": {"cell": {"a": 4.958, "b": 9.404, "c": 5.356, "beta": 102.34}, "sites": [["Dy", "2e", 0.0034, 0.25, 0.3476], ["P", "2e", 0.2795, 0.25, 0.8942], ["P", "4f", 0.2875, 0.529, 0.4035], ["P", "4f", 0.3845, 0.5921, 0.045]], "relaxed_in": "r²SCAN", "starting_structure": "a calculated one from the Materials Project", "slab": {"atoms": 84, "thickness_A": 17.8, "surface_cell": {"a": 9.4, "b": 10.21, "gamma": 90.0}}}, "values": {"surface_energy_J_per_m2": 0.93, "ionisation_energy_eV": 5.69, "electron_affinity_eV": 5.4, "ionisation_energy_hse06_eV": 6.0, "electron_affinity_hse06_eV": 5.34, "gap_at_face_eV": 0.02, "filled_surface_states_above_valence_top_eV": 0.27, "tensile_surface_stress_averaged_over_directions_N_per_m": 0.2, "outer_atoms_move_out_from_slab_middle_A": {"P": 0.02}}, "ground_state": {"method": "r²SCAN", "program": "our DFT code", "energy_above_hull_meV_per_atom": 0, "magnetic_order_without_4f_moments": "none"}, "notes_on_the_results": {"notes": ["Relaxing forms new P–P bonds of 2.24 Å in place of severed ones.", "It moves Dy atoms by up to 1.5 Å, so the values are of a face that has rearranged, and may no longer end as it was cut.", "The remaining notes are on the crystal's structure and ground state.", "In r²SCAN, a gap as narrow as this crystal's is often half the real one, or less."]}, "run_times": {"this_property": ["The learned potential PET-OMat, first guess at the structure, which DFT may not use (12 atoms): 10 s on 4 vCPUs (AMD EPYC).", "The learned potential PET-OMat, screening and relaxations of candidate slabs, 4 runs (at most 128 atoms): from 1.9 min (1 face) to 6.2 min (14 faces) on 16 vCPUs (AMD EPYC), summing to 12 min.", "Our DFT code, r²SCAN relaxation in a fixed cell, 11 runs (cell with vacuum): from 22 s (36 atoms, 12 k-points, 5 steps) to 74 s (72 atoms, 15 k-points, 8 steps) on 16 vCPUs (AMD EPYC), summing to 8.8 min.", "Our DFT code, r²SCAN single point, 16 runs: from 11 s (24 atoms, 72 k-points) to 65 s (60 atoms, 54 k-points, cell with vacuum) on 16 vCPUs (AMD EPYC), summing to 7.3 min.", "Our DFT code, r²SCAN single point, 5 runs: from 13 s (12 atoms, 135 k-points) to 30 s (36 atoms, 6 k-points, cell with vacuum) on 4 vCPUs (AMD EPYC), summing to 1.7 min.", "Our DFT code, r²SCAN single point with band energies, 4 runs (cell with vacuum): from 43 s (60 atoms, 15 k-points, bands at 14 k-points) to 97 s (72 atoms, 18 k-points, bands at 22 k-points) on 16 vCPUs (AMD EPYC), summing to 4.4 min.", "Our DFT code, r²SCAN single point with band energies, 2 runs (12 atoms, bands at 1 k-point): 11 s (72 k-points) and 12 s (90 k-points) on 4 vCPUs (AMD EPYC).", "Our DFT code, HSE06 single point with band energies (12 atoms, 72 k-points, bands at 2 k-points): 2.3 min on 16 vCPUs (AMD EPYC).", "Our DFT code, HSE06 single point, 5 runs (cell with vacuum): from 5.0 min (24 atoms, 12 k-points) to 1.9 h (60 atoms, 4 k-points) on 16 vCPUs (AMD EPYC), summing to 3.0 h.", "Together these used 58 vCPU-hours.", "These runs were for 5 cuts of its faces together."]}}